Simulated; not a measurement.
{"formula": "SrRhH5", "space_group": "Pbcm", "property": "band gap under pressure", "method": {"name": "r²SCAN, from cells of slightly less and more volume with the shape and atoms relaxed, at 0 K", "program": "dft", "known_error": "In our tests of r²SCAN on nine mostly stiff crystals without moments, the gap's dE/d ln V was on average 1.0 eV from the measured one and its dE/dP 7 meV per GPa, though a soft crystal's error per GPa can be many times that."}, "notes": ["The remaining notes are on the crystal's structure and ground state.", "The gap in r²SCAN is typically 20 to 30% too narrow, by our tests."], "values": {"gap_slope_with_pressure_meV_per_GPa": -23.0, "gap_slope_with_log_volume_eV": 1.26, "least_direct_gap_slope_with_log_volume_eV": 1.09, "hydrostatic_bulk_modulus_GPa": 55.0}, "structure": {"cell": {"a": 4.969, "b": 12.065, "c": 4.709}, "sites": [["Sr", "4d", 0.2351, 0.1164, 0.25], ["Rh", "4d", 0.2504, 0.8406, 0.25], ["H", "4c", 0.8901, 0.25, 0], ["H", "4d", 0.0471, 0.3996, 0.25], ["H", "4d", 0.4313, 0.3036, 0.25], ["H", "8e", 0.3219, 0.5716, 0.5085]], "relaxed_in": "r²SCAN", "starting_structure": "a guess, made by putting other elements into another crystal's structure, and relaxing or resizing it with learned potentials"}, "ground_state": {"method": "r²SCAN", "program": "dft", "energy_above_hull_meV_per_atom": 0, "band_gap_eV": 1.9, "magnetic_order": "none"}, "notes_on_the_results": {"notes": ["With 2% less and more volume (steps of 0.02 in ln V), and the shape and atoms relaxed, the pressure changes by +1.15 and −1.05 GPa, which is a bulk modulus of 55.0 GPa. Each 1% of volume changes a by 0.33%, b by 0.33% and c by 0.34%.", "The r²SCAN gap changes by −24 meV when squeezed and by +27 meV when stretched, so dE/d ln V is 1.26 eV and dE/dP is −23.0 meV per GPa.", "The least direct gap changes by −20 meV when squeezed and by +24 meV when stretched, so its dE/d ln V is 1.09 eV and its dE/dP is −19.7 meV per GPa."]}, "run_times": {"this_property": ["r²SCAN relaxation in a fixed cell, 6 runs (28 atoms, 128 k-points): from 8 s (4 steps) to 47 s (6 steps) on 16 vCPUs, summing to 2.1 min.", "r²SCAN single point with band energies, 3 runs (28 atoms, 32 k-points): from 4 s to 5 s (both of those: bands at 35 k-points) on 16 vCPUs (AMD EPYC), summing to 13 s.", "Together these used 37 vCPU-minutes."]}}